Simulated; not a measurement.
{"formula": "CoRuGa2", "space_group": "P4/mmm", "property": "Bader charges", "method": {"name": "r²SCAN, with Bader's analysis of the density", "program": "our DFT code", "known_error": "In our tests on over 100 crystals, our DFT code's and VASP's mean charges of an element differed by 0.01 e in the median, and by about 0.3 e at most, in perchlorates, where our DFT code's match a calculation with all the electrons."}, "notes": ["A Bader charge is not an oxidation state: in a salt it's usually smaller, and in an alloy it also counts how the atoms share the space.", "Our own script averages the atoms' charges, and gives any maximum of the density on a bond between two like atoms of a non-metal or metalloid to those atoms.", "Electrons between the atoms, as in an electride, count as an atom's unless the density has a maximum there.", "The remaining notes are on the crystal's structure and ground state.", "r²SCAN puts the magnetic metals Cr, Fe and Co too low in energy beside many of their compounds, so one that has been made can seem unstable, most of all where that element is among its competing phases.", "r²SCAN can give a metal moments that are too large, or that the real one lacks, and can choose the wrong order."], "values": {"mean_charges_e": {"Co": -0.2, "Ru": -0.72, "Ga": 0.46}, "mean_basin_volumes_Å3": {"Co": 12.2, "Ru": 16.2, "Ga": 11.2}}, "structure": {"cell": {"a": 4.114, "c": 3.007}, "sites": [["Co", "1a", 0, 0, 0], ["Ru", "1c", 0.5, 0.5, 0], ["Ga", "2e", 0, 0.5, 0.5]], "relaxed_in": "r²SCAN", "starting_structure": "a calculated one from the Open Quantum Materials Database"}, "ground_state": {"method": "r²SCAN", "program": "our DFT code", "energy_above_hull_meV_per_atom": 57, "magnetic_order": "antiferromagnetic"}, "run_times": {"this_property": ["Our DFT code, r²SCAN single point with Bader charges (8 atoms, 864 k-points, spin-polarised): 25 s on 16 vCPUs (AMD EPYC)."]}}